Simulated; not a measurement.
{"series": "Capture at the levels of W_In–v_In in crystalline InGaZnO₄, with Ga and Zn ordered in rows", "what_changes": "the charge", "about": "These values are gathered from the members' own records, and the series may have further members that aren't given here. A pair of members is compared in the methods that have both. The methods disagree on it if two put it in opposite orders, each by more than any stated margin, and it's otherwise too close to tell if one is within that margin. Signs are counted likewise. A percentage is null where the mean size is within the margin. Agreement between methods doesn't show that they're right.", "quantities": [{"quantity": "the level above the valence band, in eV", "methods_and_checks": ["DFT, in supercells of 120 to 224 sites, with the screened hybrid HSE06, r²SCAN with 1/ε∞ of exact exchange (DD-r²SCAN), the middle-range hybrid HISS and plain r²SCAN. Each has its own band edges and its own curves, along the line between the two charges' minima. A small v is a vacancy. HSE06's levels passed their lab check, missing 55 measured ones, mostly in Si, Ge and GaN, by 0.13 eV on average (10% of the gap), while HISS's and r²SCAN's failed it. HSE06's differences within a host missed by 0.14 eV, nearly their own mean size, its only three in oxides were about 0.4 eV too shallow, and no gate oxide or silicon nitride was checked."], "members": [{"member": "(+1/0)", "note": "It lies on site 1 of In's 2 kinds (6 O at a mean 2.19 Å in the crystal) and site 2 of In's 2 kinds (6 O at a mean 2.19 Å in the crystal).", "HSE06": 0.86, "DD-r²SCAN": 1.54, "HISS": 1.45, "r²SCAN": 0.07}, {"member": "(0/-1)", "note": "It lies on site 1 of In's 2 kinds (6 O at a mean 2.19 Å in the crystal) and site 2 of In's 2 kinds (6 O at a mean 2.19 Å in the crystal). It's outside the gap in r²SCAN.", "HSE06": 2.93, "DD-r²SCAN": 3.36, "HISS": 3.28, "r²SCAN": 2.13}], "agreement": {"margin": 0.03, "all methods": {"on_each_member's_sign": {"agree": 2, "disagree": 0}, "on_each_pair's_order": {"disagree": 0}}, "DD-r²SCAN against HSE06": {"on_each_member's_sign": {"agree": 2, "disagree": 0}, "on_each_pair's_order": {"disagree": 0}, "mean_difference": 0.555, "mean_absolute_difference_as_percent_of_the_mean_size": 29.3, "mean_absolute_difference_in_changes_between_members_as_percent_of_their_mean_size": 12.1}, "HISS against HSE06": {"on_each_member's_sign": {"agree": 2, "disagree": 0}, "on_each_pair's_order": {"disagree": 0}, "mean_difference": 0.47, "mean_absolute_difference_as_percent_of_the_mean_size": 24.8, "mean_absolute_difference_in_changes_between_members_as_percent_of_their_mean_size": 11.6}, "r²SCAN against HSE06": {"on_each_member's_sign": {"agree": 2, "disagree": 0}, "on_each_pair's_order": {"disagree": 0}, "mean_difference": -0.795, "mean_absolute_difference_as_percent_of_the_mean_size": 42.0, "mean_absolute_difference_in_changes_between_members_as_percent_of_their_mean_size": 0.5}}}, {"quantity": "the mean of the two charges' relaxation energies, in eV", "methods_and_checks": ["DFT, in supercells of 120 to 224 sites, with the screened hybrid HSE06, r²SCAN with 1/ε∞ of exact exchange (DD-r²SCAN), the middle-range hybrid HISS and plain r²SCAN. Each has its own band edges and its own curves, along the line between the two charges' minima. A small v is a vacancy. These missed their lab check: 20 in HSE06, mostly in GaN, were too large by 0.17 eV on average (53% of their mean), as an offset and not a factor, though changes within a host were good to 28%."], "members": [{"member": "(+1/0)", "note": "It lies on site 1 of In's 2 kinds (6 O at a mean 2.19 Å in the crystal) and site 2 of In's 2 kinds (6 O at a mean 2.19 Å in the crystal). HSE06's and r²SCAN's rest on an extended curve.", "HSE06": 1.13, "DD-r²SCAN": 1.24, "HISS": 1.33, "r²SCAN": 0.57}, {"member": "(0/-1)", "note": "It lies on site 1 of In's 2 kinds (6 O at a mean 2.19 Å in the crystal) and site 2 of In's 2 kinds (6 O at a mean 2.19 Å in the crystal). HSE06's and r²SCAN's rest on an extended curve.", "HSE06": 1.11, "DD-r²SCAN": 1.19, "HISS": 1.25, "r²SCAN": 0.95}], "agreement": {"margin": 0.03, "all methods": {"on_each_member's_sign": {"agree": 2, "disagree": 0}, "on_each_pair's_order": {"agree": 0}}, "DD-r²SCAN against HSE06": {"on_each_member's_sign": {"agree": 2, "disagree": 0}, "on_each_pair's_order": {"agree": 0, "disagree": 0}, "mean_difference": 0.095, "mean_absolute_difference_as_percent_of_the_mean_size": 8.5, "mean_absolute_difference_in_changes_between_members_as_percent_of_their_mean_size": null}, "HISS against HSE06": {"on_each_member's_sign": {"agree": 2, "disagree": 0}, "on_each_pair's_order": {"agree": 0, "disagree": 0}, "mean_absolute_difference_as_percent_of_the_mean_size": 15.2, "mean_absolute_difference_in_changes_between_members_as_percent_of_their_mean_size": null}, "r²SCAN against HSE06": {"on_each_member's_sign": {"agree": 2, "disagree": 0}, "on_each_pair's_order": {"agree": 0, "disagree": 0}, "mean_difference": -0.36, "mean_absolute_difference_as_percent_of_the_mean_size": 32.1, "mean_absolute_difference_in_changes_between_members_as_percent_of_their_mean_size": null}}}, {"quantity": "the classical barrier to capturing an electron, in eV, where the level is in the gap and the curves give one under 2.5", "methods_and_checks": ["DFT, in supercells of 120 to 224 sites, with the screened hybrid HSE06, r²SCAN with 1/ε∞ of exact exchange (DD-r²SCAN), the middle-range hybrid HISS and plain r²SCAN. Each has its own band edges and its own curves, along the line between the two charges' minima. A small v is a vacancy. These missed their lab check: half of 16 in HSE06 were 0.12 to 2.3 eV where the measured activation energy is under 0.09, so a high one doesn't show that the real capture is slow."], "members": [{"member": "(+1/0)", "note": "It lies on site 1 of In's 2 kinds (6 O at a mean 2.19 Å in the crystal) and site 2 of In's 2 kinds (6 O at a mean 2.19 Å in the crystal)."}, {"member": "(0/-1)", "note": "It lies on site 1 of In's 2 kinds (6 O at a mean 2.19 Å in the crystal) and site 2 of In's 2 kinds (6 O at a mean 2.19 Å in the crystal).", "DD-r²SCAN": 0.05, "HISS": 0.05}]}, {"quantity": "the classical barrier to capturing a hole, in eV, where the level is in the gap and the curves give one under 2.5", "methods_and_checks": ["DFT, in supercells of 120 to 224 sites, with the screened hybrid HSE06, r²SCAN with 1/ε∞ of exact exchange (DD-r²SCAN), the middle-range hybrid HISS and plain r²SCAN. Each has its own band edges and its own curves, along the line between the two charges' minima. A small v is a vacancy. These missed their lab check: half of 16 in HSE06 were 0.12 to 2.3 eV where the measured activation energy is under 0.09, so a high one doesn't show that the real capture is slow."], "members": [{"member": "(+1/0)", "note": "It lies on site 1 of In's 2 kinds (6 O at a mean 2.19 Å in the crystal) and site 2 of In's 2 kinds (6 O at a mean 2.19 Å in the crystal). HSE06's, DD-r²SCAN's, HISS's and r²SCAN's rest on an extended curve.", "HSE06": 0.01, "DD-r²SCAN": 0.03, "HISS": 0.01}, {"member": "(0/-1)", "note": "It lies on site 1 of In's 2 kinds (6 O at a mean 2.19 Å in the crystal) and site 2 of In's 2 kinds (6 O at a mean 2.19 Å in the crystal)."}]}]}